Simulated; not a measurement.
{"formula": "La3ScTe6", "space_group": "Pnnm", "property": "refractive index and optical absorption", "method": {"name": "r²SCAN+rVV10 by independent particles, moved to HSE06's gap, without excitons, local fields, phonons or spin–orbit coupling", "program": "dft"}, "notes": ["The remaining notes are on the crystal's structure and ground state.", "With spin–orbit coupling a gap in r²SCAN+rVV10 is usually too narrow, so it needn't be nearer the real one than the gap without."], "caution": "Some of these results are doubtful; see the notes after them.", "structure": {"cell": {"a": 15.599, "b": 18.856, "c": 4.405}, "sites": [["La", "4g", 0.2456, 0.0978, 0], ["La", "4g", 0.3216, 0.8502, 0], ["La", "4g", 0.4482, 0.2811, 0], ["Sc", "2a", 0, 0, 0], ["Sc", "2c", 0, 0.5, 0], ["Te", "4g", 0.1029, 0.2434, 0], ["Te", "4g", 0.1255, 0.8936, 0], ["Te", "4g", 0.1847, 0.4782, 0], ["Te", "4g", 0.1888, 0.7112, 0], ["Te", "4g", 0.4131, 0.5774, 0], ["Te", "4g", 0.4748, 0.1026, 0]], "relaxed_in": "r²SCAN+rVV10", "starting_structure": "a guess, made by putting other elements into another crystal's structure, and relaxing or resizing it with learned potentials"}, "values": {"refractive_index_at_589_nm": null, "onset_of_direct_absorption_at_1_per_μm_eV": null}, "ground_state": {"method": "r²SCAN+rVV10", "program": "dft", "energy_above_hull_meV_per_atom": 0, "magnetic_order": "none"}, "notes_on_the_results": {"notes": ["The unshifted direct gap is under 0.15 eV. The dipoles grow as one over that gap, and a shift doesn't shrink them, so the absorption near the edge can be far too high. So none of the figures in these notes is given as a value.", "Optical spectrum by independent particles, in the DFT code with r²SCAN+rVV10, without excitons, local fields, phonons or spin–orbit coupling. Every transition is moved up by 0.22 eV, which makes the least direct gap 0.33 eV, as in HSE06. That is also its band gap.", "The transition across r²SCAN+rVV10's least direct gap, at Γ, is forbidden or nearly so: its Kane energy 2|p|²/m is under 0.01 eV. The first one at that point whose mean Kane energy is 1 eV or more lies 1.51 eV higher.", "Averaged over polarisations, absorption reaches 1 per μm (10⁴ cm⁻¹) at 0.98 eV, which is 0.65 eV above the band gap of 0.33 eV, and 10 per μm at 2.08 eV. At 589 nm (2.10 eV) it is 10 per μm. Direct absorption that is under 1 per μm, but can still matter in a thick piece, begins at the least direct gap of 0.33 eV.", "Some polarisation reaches 1 per μm at 0.79 eV, and at 1.05 eV all of them do, a spread of 0.26 eV. By axis, it is first reached at 0.97 eV along a, 0.79 eV along b and 1.05 eV along c.", "Up to 7 eV, the mean ε₂, smoothed by 0.1 eV, has a peak of 12 at 4.5 eV.", "With the ions held, the mean permittivity is 10.50 in the static limit, for a long-wave index of 3.24 and a birefringence of 0.097. At 589 nm the mean refractive index is 3.89 (3.84 along a, 3.91 along b and 3.91 along c), with a birefringence of 0.064. That photon's energy lies above the direct gap, so the index there is the real part of a complex one, and can change fast with the wavelength. The mean index rises by 0.1114 from 656 to 486 nm, for an Abbe number of 25.9, which doesn't count, since the crystal absorbs at or near those wavelengths.", "Sunlight (AM1.5G) offers 68.4 mA/cm² above the band gap of 0.33 eV, of which a film 500 nm thick on a mirror, with no reflection at its front, absorbs 50.6. With only the radiative loss of a perfect absorber with that gap, the film's efficiency would be 4.4%.", "The shift exceeds the gap that it corrects, so the strength of the absorption near the edge is uncertain. If p, d or f levels of Te form a band edge, spin–orbit coupling mixes them, which can brighten a weak or forbidden transition, though not one that parity forbids, and can shrink the spread between polarisations. r²SCAN+rVV10 misplaces the f levels of La, so the transitions from or to them are unreliable.", "The remaining notes are on the crystal's structure and ground state.", "In r²SCAN+rVV10, a gap as narrow as this crystal's is often half the real one, or less."], "on_the_method": {"known_error": "Our tests don't cover a spectrum that fails its checks."}}, "run_times": {"this_property": ["HSE06 single point with band energies, 3 runs (40 atoms, 4 k-points): from 65 s (bands at 3 k-points) to 85 s (bands at 5 k-points) on 32 vCPUs (Intel Xeon), summing to 3.7 min.", "r²SCAN+rVV10 single point with independent-particle optics (40 atoms, 28 k-points, 14-point k-mesh for the optics, 666 bands, k·p interpolation between the k-points): 2.2 min on 16 vCPUs (AMD EPYC).", "r²SCAN+rVV10 single point with independent-particle optics (40 atoms, 28 k-points, 1 k-point for the optics, 216 empty bands): 96 s on 16 vCPUs (AMD EPYC).", "Together these used 3.0 vCPU-hours."]}}